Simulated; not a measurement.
{"formula": "Cs2RbInP2", "space_group": "Ibam", "property": "electric field gradients and quadrupole couplings", "method": {"name": "r²SCAN+rVV10", "program": "dft", "known_error": "In our tests on 74 crystals, 83 quadrupole couplings of various elements lay typically 10% from the measured ones, and within 25% four times in five, though small ones can be far off."}, "notes": ["The gradients are for atoms at rest. Vzz is the tensor's principal value of largest size. A coupling is the size of eQVzz/h, for the isotope's tabulated quadrupole moment Q (Stone, IAEA, INDC(NDS)-0833, 2021).", "Spin–orbit coupling is left out, which can move the gradients at and beside In. In our tests it moved some heavy elements' by next to nothing, and Bi's in Bi₂Se₃ by over half.", "The remaining notes are on the crystal's structure and ground state.", "The gap in r²SCAN+rVV10 is typically 20 to 30% too narrow, by our tests."], "values": {"sites": {"Cs": {"Vzz_1e21_V_per_m2": -10.6, "asymmetry": 0.72, "isotope": "133Cs", "quadrupole_coupling_size_MHz": 0.877, "highest_NQR_line_MHz": 0.178}, "Rb": {"Vzz_1e21_V_per_m2": -9.43, "asymmetry": 0.26, "isotope": "87Rb", "quadrupole_coupling_size_MHz": 30.5, "highest_NQR_line_MHz": 15.4}, "In": {"Vzz_1e21_V_per_m2": -1.15, "asymmetry": 0.68, "Vzz_axis": "along c", "isotope": "115In", "quadrupole_coupling_size_MHz": 21.4, "highest_NQR_line_MHz": 3.43}, "P": {"Vzz_1e21_V_per_m2": -6.65, "asymmetry": 0.11}}}, "structure": {"cell": {"a": 7.793, "b": 15.658, "c": 6.931}, "sites": [["Cs", "8j", 0.2345, 0.3218, 0], ["Rb", "4a", 0, 0, 0.25], ["In", "4b", 0.5, 0, 0.25], ["P", "8j", 0.1808, 0.5909, 0]], "relaxed_in": "r²SCAN+rVV10", "starting_structure": "a calculated one from the Alexandria database"}, "ground_state": {"method": "r²SCAN+rVV10", "program": "dft", "energy_above_hull_meV_per_atom": 0, "magnetic_order": "none"}, "notes_on_the_results": {"notes": ["By Löwdin's projections, In's p orbital along the axis of Vzz holds 0.56 electrons, and the two across it 0.61 each on average. These counts move charge from anions to cations, so they compare only between sites with like neighbours, and to about 0.03 electron. In our tests an imbalance of under 0.2 electron followed the gradient poorly."]}, "run_times": {"this_property": ["r²SCAN+rVV10 single point with electric field gradients (12 atoms, 96 k-points): 24 s on 4 vCPUs (Intel Xeon).", "r²SCAN+rVV10 single point (12 atoms, 96 k-points): 47 s on 4 vCPUs (Intel Xeon).", "Together these used 4.7 vCPU-minutes."]}}